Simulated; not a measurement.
{"property": "adsorption energy", "adsorbate": "SF6", "adsorbate_name": "sulfur hexafluoride", "adsorbate_formula": "F6S", "surface": "bare α-Al₂O₃(0001)", "series": ["Adsorption of fluorinating gases on bare α-Al₂O₃(0001), changing the gas", "Adsorption of the compounds MF6 on bare α-Al₂O₃(0001), changing the central atom M", "Adsorption of SF6 on bare oxides, changing the oxide", "Adsorption of SF6 on α-Al₂O₃(0001), changing how the surface is ended"], "definition": "The energy of the slab with one adsorbate, less those of the relaxed clean slab and the free adsorbate, so that a negative one means binding. It has no zero-point, thermal or spin–orbit term.", "method": "Plane-wave PAW DFT, with a dipole correction and Gaussian smearing of 0.01 eV, extrapolated to none. r²SCAN+rVV10 relaxed the slabs at a cutoff of 570 eV with the Γ point. rev-vdW-DF2, RPBE-D3, HSE06-D3 and ωB97M-V are self-consistent single points on those structures, at 510 eV (570 for ωB97M-V). D3 is the dftd3 library's, with zero damping for RPBE and Becke–Johnson damping for HSE06. The free adsorbate is in a box, at Γ. The DFT code's cutoffs are the middle of a smooth edge, and its single points have its search for lower electronic states. The slab's runs have no spin, and that with the adsorbate was tested for a magnetic state.", "slab": "The slab was cut from the bulk crystal, with 4 Al–O₃–Al layers, of which the lowest is held. Its back is bare and relaxed. Its cell has 56 Al and 84 O, and one adsorbate on one side, which is 0.73 per nm².", "search": "The learned potential PET-MAD with D3 and another learned potential proposed poses from 240 starts and 48 further moves. DFT took a few steps in 8 trials, and went on to relax 4. The search was for the whole molecule, and didn't look for its reactions, whose products may lie much lower. Starts were put in contact, so a barrier may lie between the gas and a structure here.", "known_errors": "Against 25 measured energies of small molecules on bare MgO, TiO₂ and ZnO, r²SCAN+rVV10 passed our check. It missed them by 0.12 eV on average (20% of their mean), always binding too strongly, and changes between like cases by 0.08 eV (23%). The other methods' errors in the energies were 9% in rev-vdW-DF2, 17% in RPBE-D3, 24% in HSE06-D3 and 19% in ωB97M-V. None of those adsorbates had F or S, so this case counts as unchecked. In 76 adsorptions of molecules on silicon and, less often, its oxide and nitride, mostly weak ones, the mean differences from our values corrected to CCSD(T) were 8% (0.05 eV) for r²SCAN+rVV10, 10% for rev-vdW-DF2, 12% for ωB97M-V, 15% for RPBE-D3 and 17% for HSE06-D3. In 70 random cases, two searches that were at least as thorough as this one differed by over 0.05 eV in five (by up to 1.2 eV, or about 50%), and in a sixth only one of them found a minimum with the molecule whole. So a lower structure is missed in a few per cent or more. In 25 cases, 1.3 to 2 times the area moved the energy by 0.02 eV on average (1%), and 0.19 at most. In 27 cases on nine crystalline faces, a slab half as thick again moved it by 0.01 eV on average (1%) and 0.08 at most, but on rutile TiO₂(110) the thickness moved it by up to 0.3 eV (12%).", "adsorption_energy_eV": {"r²SCAN+rVV10": -0.47, "rev-vdW-DF2": -0.33, "RPBE-D3": -0.29, "HSE06-D3": -0.42, "ωB97M-V": -0.44}, "agreement": "The 5 functionals agree on the sign. They span 0.18 eV, or 38% of r²SCAN+rVV10's value.", "in_r²SCAN+rVV10": {"geometry": {"about": "A bond here is a distance within 0.4 Å of the sum of two covalent radii, or 0.3 Å with H.", "binding": "1 of its F is bonded to 1 Al of the surface.", "bonds_to_the_surface": {"adsorbate F (which had bonds to 1 S) to surface Al (which had bonds to 3 O)": {"ang": [2.03], "bond_index_ICOBI": [0.24]}}, "height_of_its_lowest_F_over_the_outermost_Al_and_O_ang": 2.32, "its_most_changed_bonds_free_and_adsorbed_ang": {"S–F": [[1.574, 1.669], [1.574, 1.554], [1.574, 1.556], [1.574, 1.558]]}, "largest_move_in_the_slab_but_for_H_ang": {"Al": 0.19}, "shortest_distance_to_its_periodic_images_ang": 10.1}, "parts_of_the_energy_eV": {"straining_the_slab": 0.09, "straining_the_adsorbate": 0.13, "joining_the_two_in_those_shapes": -0.69}, "rVV10's_term_within_the_whole_eV": -0.23, "bader_charges_e": {"net_on_the_adsorbate's_atoms": -0.02, "at_its_closest_bonds_before_and_after": {"adsorbate F (which had bonds to 1 S)": [-0.69, -0.72], "surface Al (which had bonds to 3 O)": [2.55, 2.58]}}, "dipole_of_the_free_adsorbate_debye": 0.0, "shift_of_the_vacuum_level_on_adsorption_eV": -0.46, "structure": {"about": "In Å, from the slab's nearest atom, with z along the outward normal.", "cell_ang": [[12.576, 0.0, 0.0], [-6.288, 10.891, 0.0], [0.0, 0.0, 28.0]], "adsorbate": ["S -0.95 -0.81 3.18", "F -2.23 -0.45 2.38", "F -0.04 -0.03 2.03", "F -0.80 -2.13 2.37", "F -1.04 0.56 3.94", "F -1.78 -1.53 4.29", "F 0.39 -1.12 3.93"], "nearest_atoms_of_the_slab": ["Al 0.00 0.00 0.00", "O -1.28 -1.06 -0.34", "O -0.27 1.64 -0.33", "O 1.56 -0.58 -0.33", "O -2.91 0.96 -0.32", "O 0.62 -3.00 -0.32", "O -3.86 -1.45 -0.32", "O -2.01 -3.69 -0.32", "Al -0.89 -2.58 -1.20", "Al -2.68 -0.51 -1.47"]}}, "orbital_levels_from_the_vacuum_eV": {"about": "A thin slab's edges differ from a thick crystal's, and may be those of either face. An empty level within 1.2 eV of the vacuum is left out.", "r²SCAN+rVV10": {"clean_slab_over_the_whole_zone": {"highest_filled": -6.63, "lowest_empty": -1.29}, "free_adsorbate": {"highest_filled": -10.69, "lowest_empty": -2.46}, "with_the_adsorbate_on_the_mesh": {"highest_filled": -6.19, "lowest_empty": -3.26, "shares_of_those_on_the_adsorbate": [0.0, 0.97]}}, "HSE06": {"clean_slab_over_the_whole_zone": {"highest_filled": -7.37}, "free_adsorbate": {"highest_filled": -12.01, "lowest_empty": -2.0}, "with_the_adsorbate_on_the_mesh": {"highest_filled": -6.92, "lowest_empty": -2.72, "shares_of_those_on_the_adsorbate": [0.0, 0.97]}}}, "runs_below": "They are those on the slab with its adsorbate, and any that ran out of memory. The references' had like inputs, and are left out with their warnings. The first steps were stopped after six on purpose, which the DFT code can call a failure.", "run_times": ["relaxations with a learned potential, and not DFT (147 atoms): 29 s on one shared H100.", "search for poses with the learned potential PET-MAD-S 1.6.0 and D3 (147 atoms): 1,558 s on 16 vCPUs (AMD EPYC).", "r²SCAN+rVV10 first steps from several poses in the DFT code, 2 runs (147 atoms): 329 to 647 s each on 8 vCPUs (AMD EPYC).", "r²SCAN+rVV10 relaxation, 2 runs (147 atoms): 122 to 247 s each on 8 vCPUs (AMD EPYC).", "r²SCAN+rVV10 single point, 2 runs (147 atoms): 124 to 217 s each on 8 vCPUs (AMD EPYC).", "rev-vdW-DF2 and RPBE single points (147 atoms): 36 s on 8 vCPUs (AMD EPYC).", "HSE06 single point (147 atoms): 20 s on one H200.", "ωB97M-V single point (147 atoms): 21 s on one H200."]}